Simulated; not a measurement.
{"formula": "BaMgF4", "space_group": "Cmc2_1", "property": "the thermal expansion, the Grüneisen parameter, and the volume and bulk modulus when warm", "method": {"name": "quasi-harmonic phonons, starting from the crystal as relaxed in r²SCAN", "program": "The DFT code; the learned potential PET-OMAD; the learned potential PET-MAD; the learned potential PET-OMat", "settings": {"functional": "PBEsol", "axes": false}, "run_in": "PBEsol", "by_quantity": ["bulk modulus: PBEsol, Reuss's bound at 300 K, on the crystal relaxed again in that", "Grüneisen parameter: PBEsol, quasi-harmonic to first order, at 300 K, on the crystal relaxed again in that", "heat capacity: PBEsol, quasi-harmonic to first order, at constant pressure, with the electrons' part, if any, at 300 K, on the crystal relaxed again in that", "linear thermal expansion: PBEsol, quasi-harmonic to first order, at 300 K, on the crystal relaxed again in that; a mean over directions"], "in_general": "Phonons at a few wavevectors are calculated with the crystal pulled and pushed, after relaxing it in the chosen functional. Grüneisen's relation gives the expansion, at the volume of 0 K. Further anharmonicity and magnetic disorder are left out. For 50 simple crystals at 300 K, PBEsol and r²SCAN were typically 5–10% off measurement, and one time in ten a quarter off (Adachi, 2009; Corruccini and Gniewek, 1961; others). The DFT code gives the forces and stresses. Our own scripts take the compliance and the phonons by finite differences, and sum over the modes. Learned potentials, on structures that they relaxed, usually guide the choice of wavevectors and swelling.", "caveats": ["Learned potentials only chose its wavevectors and screened its stability.", "Here the full approximation takes each frequency as a straight line in the strain. In our test on seven cubic crystals, a fifth to a third of its rise over the first-order value came from that simplification.", "This first-order formula was chosen here over the full quasi-harmonic one because it matched measured expansions better, and this crystal may have been among those compared."]}, "caution": "Some of these results are doubtful; see the notes after them.", "structure": {"cell": {"a": 4.126, "b": 14.478, "c": 5.817}, "sites": [["Ba", "4a", 0, 0.1479, 0], ["Mg", "4a", 0, 0.4141, 0.0365], ["F", "4a", 0, 0.079, 0.5452], ["F", "4a", 0, 0.3039, 0.2337], ["F", "4a", 0, 0.333, 0.7719], ["F", "4a", 0, 0.4754, 0.3462]], "relaxed_in": "r²SCAN", "starting_structure": "a measured one from the Crystallography Open Database"}, "values": {"mean_linear_thermal_expansion_at_300_K_by_PBEsol_in_10⁻⁶/K": 17.8, "mean_linear_thermal_expansion_from_300_to_1000_K_by_PBEsol_in_10⁻⁶/K": null, "mean_Grüneisen_parameter_at_300_K_by_PBEsol": 1.2, "thermal_pressure_coefficient_at_300_K_by_PBEsol_in_MPa/K": 2.99, "Reuss_bulk_modulus_at_300_K_by_PBEsol_in_GPa": "54.9 (and 57.2 at 0 K without vibrations)", "heat_capacity_at_constant_pressure_at_300_K_by_PBEsol_in_J/(K·mol_of_atoms)": 22.3, "volume_at_300_K_with_vibrations_by_PBEsol_in_Å³_per_atom": "14.76 (and 14.46 without them)", "mean_linear_thermal_expansion_at_300_K_in_the_full_quasi-harmonic_approximation_by_PBEsol_in_10⁻⁶/K": 18.9, "share_of_the_positive_part_of_the_expansion_at_300_K_that_modes_with_a_negative_Grüneisen_parameter_cancel_by_PBEsol_in_%": 0}, "notes_on_the_results": {"notes": ["Thermal expansion, quasi-harmonic to first order, in the DFT code with PBEsol, after relaxing the crystal again in that method, to 14.46 Å³ per atom. The phonons are frozen waves at 4 special wavevectors, in supercells of up to 24 atoms, with the crystal pulled and pushed by up to 0.8%. As a check, a set that samples the zone more coarsely (one special wavevector, in a supercell of 24 atoms) gives a mean coefficient of 17.9 × 10⁻⁶/K and a mean Grüneisen parameter of 1.21. Both sets were chosen by the learned potentials PET-OMAD and PET-MAD, which give 17.3 and 19.2 × 10⁻⁶/K for the mean coefficient, on structures that the potentials relaxed and DFT didn't.", "At 300 K the mean linear coefficient is 17.8 × 10⁻⁶/K. The mean coefficient is 9.9 at 100 K, 15.5 at 200 K, 18.8 at 400 K, 19.3 at 500 K and 19.7 at 700 K. By 1000 K its mean length has changed by over 1.7%, beyond which this first-order theory isn't trusted. At face value, and if the crystal stays solid, it gives 20.0 at 1000 K, 20.1 at 1300 K and an average of 19.4 from 300 to 1000 K, which isn't counted as a result. The modes and the stiffness are kept as at 0 K, so a real crystal's coefficient usually rises further when hot.", "At 300 K the coefficient is the mean Grüneisen parameter, 1.20, times the heat capacity, 2.49 J/(K cm³), over three times the bulk modulus, 56.1 GPa by Reuss's bound, all at the volume that zero-point motion gives at 0 K. The first two multiply to the thermal pressure coefficient, by which the pressure rises at fixed volume: 2.99 MPa/K. The full quasi-harmonic approximation, which lets the crystal soften as it swells, gives 18.9 × 10⁻⁶/K, and in insulators tends to overshoot. Here the full approximation takes each frequency as a straight line in the strain. In our test on seven cubic crystals, a fifth to a third of its rise over the first-order value came from that simplification.", "The lowest third of the modes, at 103 cm⁻¹ on average and with 48% of their kinetic energy on F, have a Grüneisen parameter of 1.38, and add 7.5 × 10⁻⁶/K to the mean coefficient. For the middle third (232 cm⁻¹, 84% on F) those are 1.02 and 5.2, and for the highest (390 cm⁻¹, 67% on F) 1.20 and 5.1. In the coarser set of wavevectors the parameters differ from these by up to 0.04, and the frequencies by up to 3%. Modes with a negative Grüneisen parameter cancel under 1% of what the rest adds. In the coarser set that share is 0%.", "Zero-point motion changes the static crystal's volume by +1.02%, and warming to 300 K by a further +1.05%, which makes 14.76 Å³ per atom. That takes the bulk modulus from the static crystal's 57.2 GPa to 54.9. The heat capacity at 300 K is 21.9 J/(K·mol of atoms) at constant volume, and 22.3 at constant pressure.", "The calculated modes' frequencies follow, in cm⁻¹ at the volume of 0 K, with each one's Grüneisen parameter under an even pressure in brackets. At the zone-boundary point q = (1, 0, 0) ≡ (0, 1, 0), which stands for 25.0% of the zone: 43 (1.62), 54 (1.36), 55 (1.33), 56 (0.69), 75 (0.74), 79 (3.57), 99 (0.33), 113 (0.36), 130 (1.93), 151 (1.42), 156 (0.70), 169 (0.92), 172 (1.12), 177 (0.87), 195 (1.00), 201 (0.69), 204 (1.46), 209 (0.71), 233 (1.43), 239 (0.37), 249 (1.32), 254 (1.65), 271 (0.68), 273 (0.69), 297 (0.97), 312 (0.76), 324 (0.69), 342 (1.13), 357 (1.27), 372 (1.03), 380 (1.06), 411 (1.74), 433 (1.38), 455 (1.64), 487 (1.73), 538 (1.28). At q = (1, 0, 1/2) ≡ (0, 1, 1/2), which stands for 25.0% of the zone: 2 × 54 (2.82), 2 × 77 (1.28), 2 × 82 (0.80), 2 × 116 (1.28), 2 × 134 (1.33), 2 × 154 (0.99), 2 × 177 (1.04), 2 × 208 (0.86), 2 × 221 (1.13), 2 × 226 (1.29), 2 × 253 (0.84), 2 × 270 (0.87), 2 × 293 (0.65), 2 × 325 (1.22), 2 × 376 (1.05), 2 × 392 (1.25), 2 × 454 (1.86), 2 × 511 (1.28). At q = (1/2, 1/2, 0), which stands for 25.0% of the zone: 32 (4.81), 45 (3.03), 83 (0.13), 91 (0.61), 97 (1.57), 112 (0.80), 117 (2.19), 130 (−0.26), 132 (0.73), 145 (0.47), 146 (1.13), 161 (1.23), 171 (1.03), 200 (1.48), 209 (1.00), 220 (1.33), 226 (0.83), 233 (0.91), 256 (0.78), 260 (1.03), 264 (0.83), 272 (0.83), 277 (0.88), 285 (1.02), 287 (1.29), 306 (1.20), 324 (1.33), 329 (1.19), 361 (0.64), 377 (0.86), 400 (0.68), 422 (1.36), 429 (1.55), 449 (1.52), 475 (1.90), 486 (1.54). At q = (1/2, 1/2, 1/2), which stands for 25.0% of the zone: 2 × 16 (3.43), 2 × 79 (1.50), 2 × 107 (0.56), 2 × 116 (1.04), 2 × 137 (1.19), 2 × 164 (0.94), 2 × 196 (1.02), 2 × 210 (1.09), 2 × 223 (1.33), 2 × 245 (0.93), 2 × 276 (0.97), 2 × 287 (1.09), 2 × 303 (1.06), 2 × 336 (1.23), 2 × 367 (0.25), 2 × 398 (1.21), 2 × 437 (1.68), 2 × 486 (1.67). Here q is in the reciprocal axes of the conventional cell. After ≡ comes the shortest equivalent wavevector.", "In DFT the crystal is stable at the wavevectors that were calculated, near the volume that zero-point motion gives it, and hasn't been tested elsewhere. It is stable throughout the zone in the learned potentials PET-OMAD, PET-MAD and PET-OMat, on structures that the potentials relaxed and DFT didn't. Left out are defects, melting and other changes of phase, and any anharmonicity beyond the modes' shift with strain."]}, "run_times": {"this_calculation": ["PBEsol single point, 154 runs: from 4 s (12 atoms, 48 k-points) to 32 s (24 atoms, 36 k-points) on 4 vCPUs, summing to 31 min.", "PBEsol relaxation (12 atoms, 48 k-points, 8 steps): 21 s on 4 vCPUs (AMD EPYC).", "The learned potential PET-OMAD, relaxation, and quasi-harmonic phonons in supercells (12-atom unit cell): 61 s on 4 vCPUs (AMD EPYC).", "The learned potential PET-MAD, relaxation, and quasi-harmonic phonons in supercells (12-atom unit cell): 90 s on 4 vCPUs (AMD EPYC).", "The learned potential PET-OMat, relaxation, and quasi-harmonic phonons in supercells (12-atom unit cell): 58 s on 4 vCPUs (AMD EPYC).", "Together these used 2.3 vCPU-hours."]}}